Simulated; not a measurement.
{"formula": "BaGd2Te4", "space_group": "Pnma", "property": "Bader charges", "method": {"name": "r²SCAN+rVV10, with Bader's analysis of the density", "program": "our DFT code", "known_error": "In our tests on over 100 crystals, our DFT code's and VASP's mean charges of an element differed by 0.01 e in the median, and by about 0.3 e at most, in perchlorates, where our DFT code's match a calculation with all the electrons."}, "notes": ["A Bader charge is not an oxidation state: in a salt it's usually smaller, and in an alloy it also counts how the atoms share the space.", "Our own script averages the atoms' charges, and gives any maximum of the density on a bond between two like atoms of a non-metal or metalloid to those atoms.", "The values leave out spin–orbit coupling.", "The remaining notes are on the crystal's structure and ground state.", "Without spin–orbit coupling, a narrow gap in r²SCAN+rVV10 of a compound of Sb, Te, Hg or Tl can be too wide as well as too narrow.", "With spin–orbit coupling a gap in r²SCAN+rVV10 is usually too narrow, so it needn't be nearer the real one than the gap without.", "r²SCAN+rVV10 can choose the wrong magnetic order, or give one to a crystal that really has none."], "caution": "The crystal's structure or ground state is in some doubt; see the notes after the results.", "structure": {"cell": {"a": 13.74, "b": 4.492, "c": 16.298}, "sites": [["Ba", "4c", 0.2396, 0.25, 0.1683], ["Gd", "4c", 0.0616, 0.25, 0.3908], ["Gd", "4c", 0.081, 0.25, 0.9031], ["Te", "4c", 0.0901, 0.25, 0.5777], ["Te", "4c", 0.2944, 0.25, 0.8355], ["Te", "4c", 0.3708, 0.25, 0.5288], ["Te", "4c", 0.4742, 0.25, 0.2838]], "relaxed_in": "r²SCAN+rVV10", "starting_structure": "a measured one from the Crystallography Open Database"}, "values": {"mean_charges_e": {"Ba": 1.42, "Gd": 1.77, "Te": -1.24}, "mean_basin_volumes_Å3": {"Ba": 28.7, "Gd": 19.0, "Te": 46.2}}, "ground_state": {"method": "r²SCAN+rVV10", "program": "our DFT code", "energy_above_hull_meV_per_atom": 0, "magnetic_order": "antiferromagnetic", "kind_of_order_is_decided_in_this_method": false}, "notes_on_the_results": {"notes": ["The remaining notes are on the crystal's structure and ground state.", "The magnetic order is undecided, since the lowest states are too close to rank with confidence.", "The gap depends on the order: in r²SCAN+rVV10 and on the same k-points, another state, with a net moment of 3.5 μB per formula unit, has a gap that is 0.06 eV narrower.", "The ground state's band edges weren't searched for again with spin–orbit coupling, so its gap with that may be too wide."]}, "run_times": {"this_property": ["Our DFT code, r²SCAN+rVV10 single point with Bader charges (28 atoms, 60 k-points, spin-polarised): 5.1 min on 16 vCPUs (AMD EPYC)."]}}